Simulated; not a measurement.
{"formula": "Fe5Co6Ge", "space_group": "Immm", "property": "band gap", "method": {"name": "HSE06, without phonons or spin–orbit coupling", "program": "dft", "known_error": "In our tests HSE06 and r²SCAN disagreed on which magnets are half-metals, as on Co₂MnSi and Co₂FeSi, and we have no test of one spin's gap against measurement."}, "notes": ["HSE06 exaggerates a metal's splitting of the spins, and can make a half-metal of one that really has no such gap, or no moments.", "The remaining notes are on the crystal's structure and ground state.", "r²SCAN puts the magnetic metals Cr, Fe and Co too low in energy beside many of their compounds, so one that has been made can seem unstable, most of all where that element is among its competing phases.", "r²SCAN can give a metal moments that are too large, or that the real one lacks, and can choose the wrong order."], "values": {"band_gap_eV": 0.0, "gap_of_one_spin_eV": 0.65}, "structure": {"cell": {"a": 4.028, "b": 5.689, "c": 12.088}, "sites": [["Fe", "2a", 0, 0, 0], ["Fe", "4i", 0, 0, 0.3329], ["Fe", "4j", 0.5, 0, 0.1669], ["Co", "4h", 0, 0.2543, 0.5], ["Co", "8l", 0, 0.2475, 0.1684], ["Ge", "2d", 0.5, 0, 0.5]], "relaxed_in": "r²SCAN", "starting_structure": "a calculated one from the Alexandria database"}, "ground_state": {"method": "r²SCAN", "program": "dft", "energy_above_hull_meV_per_atom": 5, "band_gap_eV": 0.0, "magnetic_order": "ferromagnetic"}, "notes_on_the_results": {"notes": ["It is a half-metal in HSE06: the minority spin has a gap of 0.65 eV, with the Fermi level about 0.5 eV above the gap's lower edge.", "In r²SCAN it isn't a half-metal."]}, "run_times": {"this_property": ["HSE06 single point with band energies (12 atoms, 135 k-points, bands at 16 k-points, spin-polarised): 15 min on 16 vCPUs (AMD EPYC).", "HSE06 single point (12 atoms, 135 k-points, spin-polarised): 4.0 min on 16 vCPUs (AMD EPYC).", "Together these used 5.0 vCPU-hours."]}}